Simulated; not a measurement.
{"formula": "KScGe2O6", "space_group": "C2/c", "property": "relaxed structure and formation energy", "method": {"name": "r²SCAN", "program": "dft", "known_error": "On oxides and halides in our tests, it missed measured formation enthalpies by 0.07 eV per atom and volumes by 1% on average. Its competing phases and elements may have used any of our builds. Put on one zero, their energies agreed within 0.13 meV per atom in nine of ten, but about one magnetic run in fifty ended in another state."}, "notes": ["A learned potential took the relaxation's first steps, and DFT finished it. No distortion of lower symmetry was looked for, except any that an order of spins or orbitals brings, so the crystal may be unstable against one.", "The hull is built from a list of measured and predicted phases of these elements, in the same method. Most of those were relaxed by a learned potential and then loosely by DFT, which in a few left the potential's cell as it was.", "In our tests the cohesive energies of 22 transition metals missed by 0.4 eV per atom on average, and a compound carries its elements' errors in proportion.", "A label such as O1 counts that element's sites, in the structure's order.", "The formation energy is relative to bcc K, hcp Sc (ferromagnetic in r²SCAN, unlike the real metal; the moments lower that metal by about 40 meV per Sc atom), diamond Ge and O₂ molecules.", "Our list of phases has no other structure of this formula, so none was compared.", "The gap in r²SCAN is typically 20 to 30% too narrow, by our tests."], "values": {"formation_energy_eV_per_atom": -2.428, "energy_above_hull_meV_per_atom": 0, "cohesive_energy_eV_per_atom": 5.4, "band_gap_eV": 4.46, "gap_is_direct": false, "least_direct_gap_eV": 4.52, "density_g_per_cm3": 4.1, "volume_Å3_per_atom": 13.18, "magnetic_order": "none", "dimensions_of_bonding": 3, "is_polar": false, "nearest_neighbours_Å": {"Ge–O": 1.73, "Sc–O": 2.05, "K–O": 2.68}, "neighbours": {"K": "8 O at 2.68 to 2.79 Å", "Sc": "6 O (2 at 2.05, 2 at 2.13 and 2 at 2.18 Å) [ScO₆ octahedron, angles 76 to 104°]", "Ge": "4 O at 1.73 to 1.78 Å [GeO₄ tetrahedron, angles 105 to 120°]", "O1": "1 Ge at 1.75 Å, 2 Sc at 2.13 and 2.18 Å and 1 K at 2.72 Å", "O2": "1 Ge at 1.73 Å, 1 Sc at 2.05 Å (Ge–O–Sc 149°) and 1 K at 2.79 Å", "O3": "2 Ge at 1.77 and 1.78 Å (135° apart) and 2 K at 2.68 and 2.77 Å"}, "shortest_distances_of_other_pairs_Å": {"Ge–Ge": 3.28, "Sc–Ge": 3.35, "Sc–Sc": 3.4, "K–Ge": 3.42, "K–Sc": 3.44}, "lowest_mixture_of_other_formulas": [{"formula": "K2Ge4O9", "space_group": "P-3c1", "share_of_atoms": 0.75, "formation_energy_eV_per_atom": -1.929}, {"formula": "Sc2O3", "space_group": "Ia-3", "share_of_atoms": 0.25, "formation_energy_eV_per_atom": -3.857, "structure_is_from": "the Materials Project"}], "energy_above_that_mixture_meV_per_atom": -17}, "structure": {"cell": {"a": 10.275, "b": 9.45, "c": 5.618, "beta": 104.86}, "sites": [["K", "4e", 0, 0.1889, 0.25], ["Sc", "4e", 0, 0.6013, 0.25], ["Ge", "8f", 0.2163, 0.09, 0.7959], ["O", "8f", 0.1087, 0.4309, 0.1236], ["O", "8f", 0.1464, 0.2559, 0.728], ["O", "8f", 0.1492, 0.0128, 0.0259]], "relaxed_in": "r²SCAN", "before_relaxation": {"source": "a calculated one from the Open Quantum Materials Database", "space_group": "C2/c", "cell": {"a": 10.289, "b": 9.43, "c": 5.608, "beta": 104.94}, "sites": [["K", "4e", 0, 0.1886, 0.25], ["Sc", "4e", 0, 0.6014, 0.25], ["Ge", "8f", 0.2163, 0.0908, 0.7923], ["O", "8f", 0.1078, 0.4291, 0.1256], ["O", "8f", 0.1463, 0.2578, 0.7204], ["O", "8f", 0.1469, 0.0153, 0.0238]]}}, "notes_on_the_results": {"notes": ["Through its 6 O, Sc shares edges with 2 Sc, and corners with 6 Ge. Through its 4 O, Ge shares corners with 3 Sc and 2 Ge (Ge–O–Ge 135°). That count leaves out K.", "The relaxed crystal is itself among the listed phases, one from OQMD.", "No moments survive from a start with parallel spins.", "The band gap is indirect, from the zone-boundary point k = (1, 0, 0) to Γ. The least direct gap lies at Γ. Here k is in the reciprocal axes of the conventional cell."]}, "run_times": {"relaxation_and_ground_state": ["The learned potential PET-MAD, first guess at the structure, which DFT may not use (20 atoms): 15 s on 4 vCPUs (Intel Xeon).", "r²SCAN single point (20 atoms, 40 k-points, spin-polarised): 23 s on 4 vCPUs (Intel Xeon Platinum 8259CL).", "r²SCAN single point (20 atoms, 144 k-points): 11 s on 16 vCPUs (AMD EPYC).", "r²SCAN relaxation (20 atoms, 40 k-points, 5 steps): 9 s on 16 vCPUs (AMD EPYC).", "r²SCAN single point with band energies, 2 runs (20 atoms, 40 k-points): 19 s (bands at 10 k-points) and 51 s (bands at 87 k-points) on 4 vCPUs (Intel Xeon).", "Together these used 13 vCPU-minutes."]}}